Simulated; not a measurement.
{"formula": "Ge3N4", "space_group": "P6_3/m", "property": "point defect", "of": {"defect": "N on Ge's site"}, "method": {"name": "r²SCAN supercell at one k-point, searched from several starting structures in PBEsol, corrected for its size, and set against HSE06's band edges", "program": "VASP 6.6.1, with our DFT code for the band edges and the permittivity, and pydefect 0.10.1 for the correction", "known_error": "This sort of defect wasn't checked systematically, but donors' levels deeper than 0.1 eV were 0.4 eV from measured ones on average, and anion vacancies' 0.6 eV; formation energies were 0.5 eV off for Schottky and Frenkel pairs, nearly all in halides, and a like calculation of neutral oxygen vacancies was 0.8 eV off."}, "notes": ["Charges from +1 to −3 were calculated, in a supercell of 84 atoms whose images lie 10.1 Å apart. There, at one mean-value k-point, away from Γ, VASP relaxed 19 defect structures with PBEsol, and then, with r²SCAN, the best at each charge that the defect held. A relaxation stops, often at its first step in the second functional, once it is predicted to gain under 4 meV more in the first or 8 meV in the second, and that gain is counted. One that runs out of steps may have up to 50 meV left. The size correction (after Kumagai and Oba) uses a static permittivity of 9.2 to 9.4 by axis.", "The remaining notes are on the crystal's structure and ground state.", "The gap in r²SCAN is typically 20 to 30% too narrow, by our tests."], "caution": "Some of these results are doubtful; see the notes after them.", "structure": {"cell": {"a": 8.044, "c": 3.08}, "sites": [["Ge", "6h", 0.1714, 0.4063, 0.25], ["N", "2c", "1/3", "2/3", 0.25], ["N", "6h", 0.3306, 0.3028, 0.25]], "relaxed_in": "r²SCAN", "starting_structure": "a calculated one from the Materials Project"}, "values": {"host_band_gap_eV": 3.7, "stable_charges": [1, 0, -1, -2], "transition_levels": [{"charges": "+1/0", "above_valence_band_eV": 0.99, "below_conduction_band_eV": 2.71}, {"charges": "0/-1", "above_valence_band_eV": 1.9, "below_conduction_band_eV": 1.8}, {"charges": "-1/-2", "above_valence_band_eV": 2.68, "below_conduction_band_eV": 1.02}], "formation_energy_with_fermi_level_at_valence_band_top_eV": {"+1": 6.81, "0": 7.8, "-1": 9.7, "-2": 12.38, "-3": 16.14}, "formation_energy_with_fermi_level_in_mid_gap_eV": 7.8, "growth_for_these_energies": {"chemical_potentials_from_elements_at_0_K_eV": {"N": -0.29, "Ge": 0.0}, "in_equilibrium_with": ["elemental Ge"]}, "unpaired_electrons": {"+1": 0, "0": 1, "-1": 0, "-2": 1}, "capture_of_a_carrier": {"charge_before": -1, "captures": "hole", "zero_phonon_line_eV": 1.9, "relaxation_energy_eV": 0.82, "mean_phonon_energy_meV": 54, "huang_rhys_factor": 15.1, "classical_barrier_to_nonradiative_capture_eV": 0.35, "emission_peak_if_radiative_eV": 1.08, "emission_width_at_300_K_eV": 0.56}}, "ground_state": {"method": "r²SCAN", "program": "our DFT code", "energy_above_hull_meV_per_atom": 0, "magnetic_order": "none"}, "notes_on_the_results": {"notes": ["Aligned by the mean electrostatic potential, HSE06's valence-band top lies 0.63 eV below r²SCAN's, and its conduction-band bottom 0.33 eV above r²SCAN's, whose gap is 2.74 eV with the supercell's settings. Unless it is said below, a deep level stays put while those edges move, so its depth changes by that edge's shift.", "At a charge of +1, it has 3 N at 1.35 to 1.39 Å, where Ge had 4 N at 1.84 Å (of which 1 N is now 2.50 Å away), and lies 0.6 Å off the site, and one Ge atom has moved 0.8 Å towards the defect's site. At a charge of 0, with one unpaired electron and 49% of the atoms' spin on one N, it has 3 N at 1.37 to 1.41 Å, where Ge had 4 N at 1.84 Å (of which 1 N is now 2.57 Å away), and lies 0.6 Å off the site, and one Ge atom has moved 0.9 Å towards the defect's site. At a charge of −1, it has 3 N at 1.37 to 1.53 Å, where Ge had 4 N at 1.84 Å (of which 1 N is now 2.83 Å away), and lies 0.9 Å off the site, and one Ge atom has moved 1.0 Å towards the defect's site. At a charge of −2, with one unpaired electron and 56% of the atoms' spin on one N, it has 2 N at 1.37 Å, where Ge had 4 N at 1.84 Å (of which 2 N are now 2.54 to 3.17 Å away), and lies 1.4 Å off the site, and one Ge atom has moved 1.1 Å towards the defect's site.", "By these energies the crystal can't form from N₂ at 1000 K and 1 bar (−1.03 eV for N), so the growth that needs the least of that gas is taken, whether or not it is the best.", "At a charge of −1 the defect can capture a hole from the valence-band top, which frees 1.90 eV. The atoms then move, by 2.6 amu^½ Å in mass-weighted distance, and give 0.82 eV to phonons, so the emission peaks at 1.08 eV. Of that relaxation, 0.18 eV is the correction for the cell's size, mostly for the ions' polarisation beyond it. The motion and its forces are only those within the cell. By the forces that set off that motion, the phonons' mean energy is 54 meV, and so the Huang–Rhys factor is 15. That makes the band 0.50 eV wide at half its height in the cold, and 0.56 eV at 300 K. The two states' parabolas cross 0.35 eV up, which is the classical barrier to capture without light. Any error in HSE06's gap passes into these energies. Stiff modes rule the phonons' mean energy, so the Huang–Rhys factor is a lower bound. The hole is taken from its band's edge, though by this method it first traps itself in this crystal, by 0.29 eV, which would lower the zero-phonon line by as much. In our tests in GaN, this method's emission peaks were 0.15 to 0.9 eV too low.", "The size correction reaches 1.8 eV, so the energy at a charge of −3 is less sure. Only the nearest neighbours are listed, so longer bonds may be left out. HSE06 often makes so wide a gap too narrow, by a few tenths of an eV or, in the widest, by over 2 eV, so levels may lie further from one edge or both than is given, and one just inside the true gap may be missed. The edges' error also passes into the formation energies of charged states, and of those with a shallow or localised carrier."]}, "run_times": {"this_property": ["Our DFT code, r²SCAN single point (14 atoms, 72 k-points): 7 s on 4 vCPUs (AMD EPYC).", "Our DFT code, HSE06 single point (14 atoms, 72 k-points): 19 s on 16 vCPUs (AMD EPYC).", "Our DFT code, r²SCAN single point with band energies (14 atoms, 160 k-points, bands at 4 k-points): 11 s on 4 vCPUs (AMD EPYC).", "Our DFT code, r²SCAN DFPT Γ-point phonons, permittivity and Born charges with their ground state (14 atoms, 144 k-points, further k-points of its own for the field's response): 40 s on 16 vCPUs (AMD EPYC).", "pydefect, finite-size charge corrections, 21 runs: 2 to 3 s each on 4 vCPUs (AMD EPYC), summing to 47 s.", "Its runs, timed or not, include those on the perfect crystal, and any on an element, but not those behind its hull of competing phases."]}}